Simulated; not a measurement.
{"formula": "Gd4Al4O11", "space_group": "Pm", "property": "band gap", "method": {"name": "HSE06, without phonons or spin–orbit coupling", "program": "dft", "known_error": "In our tests on 150 semiconductors to which it gave 1 to 4 eV, HSE06 missed the measured gap by 0.3 eV on average, and was up to about 1 eV too narrow in ionic ones."}, "notes": ["The least direct gap is taken within one spin.", "HSE06 with spin–orbit coupling isn't set up here for magnets.", "Coordinates of k are in the reciprocal axes of the conventional cell.", "The remaining notes are on the crystal's structure and ground state.", "r²SCAN can choose the wrong magnetic order, or give one to a crystal that really has none."], "structure": {"cell": {"a": 5.243, "b": 7.415, "c": 5.298, "beta": 90.17}, "sites": [["Gd", "1a", 0, 0, 0], ["Gd", "1a", 0.4848, 0, 0.5013], ["Gd", "1b", 0.4994, 0.5, 0.5746], ["Gd", "1b", 0.9855, 0.5, 0.0781], ["Al", "2c", 0.4931, 0.2511, 0.0383], ["Al", "2c", 0.9919, 0.2515, 0.5392], ["O", "1a", 0.5633, 0, 0.0547], ["O", "1a", 0.9211, 0, 0.5516], ["O", "1b", 0.422, 0.5, 0.0233], ["O", "2c", 0.2094, 0.2144, 0.2553], ["O", "2c", 0.2766, 0.2126, 0.7536], ["O", "2c", 0.7098, 0.2891, 0.3228], ["O", "2c", 0.7767, 0.2862, 0.823]], "relaxed_in": "r²SCAN", "starting_structure": "a calculated one from the Open Quantum Materials Database"}, "values": {"band_gap_eV": 2.41, "gap_type": "between opposite spins", "valence_top_at": "zone-boundary point k = (0.5, 0.5, −0.5)", "conduction_bottom_at": "zone-boundary point k = (0.5, 0, −0.5)", "least_direct_gap_eV": 2.5, "least_direct_gap_at": "zone-boundary point k = (0.5, 0.5, −0.5)", "band_gap_with_spin_orbit_eV": null}, "ground_state": {"method": "r²SCAN", "program": "dft", "energy_above_hull_meV_per_atom": 75, "band_gap_eV": 1.25, "magnetic_order": "ferrimagnetic"}, "notes_on_the_results": {"notes": ["The valence top is in the spin of the positive moments, and the conduction bottom in the other.", "The remaining notes are on the crystal's structure and ground state.", "Its opposed Gd moments are equal, as in an antiferromagnet, and it counts as ferrimagnetic only because no symmetry relates their sites."]}, "run_times": {"this_property": ["HSE06 single point with band energies (19 atoms, 32 k-points, bands at 2 k-points, spin-polarised): 91 s on 16 vCPUs (Intel Xeon)."]}}